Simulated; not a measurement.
{"formula": "C14H8I2N4", "space_group": "P2_1/c", "property": "refractive index and optical absorption", "method": {"name": "r²SCAN+rVV10 by independent particles, moved to HSE06's gap, without excitons, local fields, phonons or spin–orbit coupling", "program": "dft", "known_error": "In our tests on three crystals of molecules or rare-gas atoms the refractive index was 6 to 9% too high, partly because their relaxed cells are denser than the measured ones."}, "notes": ["Local fields, which are strong in a molecule or a molecular ion, would lower the index most along its bonds, and can halve the birefringence. If p, d or f levels of I form a band edge, spin–orbit coupling mixes them, which can brighten a weak or forbidden transition, though not one that parity forbids, and can shrink the spread between polarisations.", "The onsets rest on HSE06's gap, which is too narrow in such crystals, and leave out excitons, which lower a real edge and so take back much of that error, or reverse it. In our two tests, that gap lay 0.3 and 0.4 eV above the measured edge of absorption.", "The remaining notes are on the crystal's structure and ground state.", "In a crystal of molecules, the gap in r²SCAN+rVV10 was typically 35 to 45% narrower than by G₀W₀ in our tests.", "With spin–orbit coupling a gap in r²SCAN+rVV10 is usually too narrow, so it needn't be nearer the real one than the gap without."], "caution": "Some of these results are doubtful; see the notes after them.", "structure": {"cell": {"a": 4.157, "b": 6.76, "c": 27.107, "beta": 99.11}, "sites": [["C", "4e", 0.0273, 0.0198, 0.1576], ["C", "4e", 0.0483, 0.2517, 0.0961], ["C", "4e", 0.103, 0.6072, 0.8785], ["C", "4e", 0.1267, 0.6494, 0.314], ["C", "4e", 0.1922, 0.6599, 0.8328], ["C", "4e", 0.3485, 0.5163, 0.8061], ["C", "4e", 0.4582, 0.5709, 0.0113], ["H", "4e", 0.0872, 0.6295, 0.6708], ["H", "4e", 0.1215, 0.2136, 0.5603], ["H", "4e", 0.1505, 0.4606, 0.8939], ["H", "4e", 0.1961, 0.6048, 0.2789], ["N", "4e", 0.1127, 0.0694, 0.1138], ["N", "4e", 0.4742, 0.1047, 0.2858], ["I", "4e", 0.3198, 0.7071, 0.5532]], "relaxed_in": "r²SCAN+rVV10", "starting_structure": "a measured one from the Crystallography Open Database"}, "values": {"refractive_index_at_long_wavelengths": 1.85, "electronic_permittivity": 3.44, "refractive_index_at_589_nm": 1.92, "refractive_index_at_589_nm_by_polarisation": {"at 36° from a": 1.6, "along b": 2.05, "at 27° from c": 2.06}, "birefringence_at_long_wavelengths": 0.408, "birefringence_at_589_nm": 0.464, "abbe_number": 17, "onset_of_direct_absorption_at_1_per_μm_eV": 3.12, "onset_above_band_gap_eV": 0.0, "onset_of_direct_absorption_at_10_per_μm_eV": 4.62, "direct_absorption_at_589_nm_per_μm": 0, "efficiency_of_an_ideal_solar_cell_0.5_μm_thick_by_direct_absorption_percent": 3.1}, "ground_state": {"method": "r²SCAN+rVV10", "program": "dft", "energy_above_hull_meV_per_atom": 462, "magnetic_order": "none"}, "notes_on_the_results": {"notes": ["Every transition is moved up by 0.83 eV, which makes the least direct gap 3.12 eV, as in HSE06. That is also its band gap.", "The transition across r²SCAN+rVV10's least direct gap, at Γ, is weak: its Kane energy 2|p|²/m is 0.11 eV, as a mean over polarisations. Several states lie at each end, and the Kane energy is summed over those at one end. The first transition at that point whose mean Kane energy is 1 eV or more lies 1.52 eV higher.", "Some polarisation reaches 1 per μm at 3.12 eV, and at 3.64 eV all of them do, a spread of 0.52 eV. The first polarisation lies at 38° from a and the last at 28° from a, 65° apart.", "Up to 10 eV, the mean ε₂, smoothed by 0.1 eV, has peaks of 0.45 at 3.3 eV, 6.2 at 5.7 eV, 7.4 at 6.7 eV and 3.8 at 9.1 eV.", "Sunlight (AM1.5G) offers 1.3 mA/cm² above the band gap of 3.12 eV, of which a film 500 nm thick on a mirror, with no reflection at its front, absorbs 1.2. With only the radiative loss of a perfect absorber with that gap, a film's efficiency would be 3.1%.", "Spin–orbit coupling, which is left out, narrows the least direct gap by 0.27 eV, and may move the onsets by as much.", "The remaining notes are on the crystal's structure and ground state.", "Its volume ends 9% smaller than in the measured structure from which it began. The calculation leaves out thermal and zero-point expansion."]}, "run_times": {"this_property": ["HSE06 single point with band energies (56 atoms, 18 k-points, bands at 6 k-points): 75 s on 32 vCPUs (Intel Xeon).", "r²SCAN+rVV10 single point with independent-particle optics (56 atoms, 24 k-points, 281 bands, k·p interpolation between the k-points): 38 s on 16 vCPUs (AMD EPYC).", "r²SCAN+rVV10 single point with independent-particle optics (56 atoms, 24 k-points, 1 k-point for the optics, 78 empty bands): 24 s on 16 vCPUs (AMD EPYC).", "Together these used 57 vCPU-minutes."]}}